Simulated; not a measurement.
{"formula": "Ca3MnO4", "space_group": "Pmmm", "property": "effective masses", "method": {"name": "r²SCAN+U without spin–orbit coupling or phonons, as the bare bands' conductivity masses, averaged over each edge's carriers at 300 K", "program": "The DFT code and BoltzTraP2 26.3.1"}, "notes": ["A carrier's mass is the harmonic mean over directions.", "The distance to the next band is the least at one k-point, among the states within 0.1 eV of the edge.", "The moments are held in their order, which a real crystal may have lost at 300 K. Another order, even of nearly the same energy, can halve or double a heavy mass.", "Values are capped at 50 mₑ. A heavier mass is only rough, and the interpolation's noise can make it far too light.", "These masses can depend strongly on the U, and with the same U two codes differed by a quarter in one of our tests. Real carriers in such a crystal may hop as small polarons, which are left out.", "The remaining notes are on the crystal's structure and ground state.", "In our tests on oxides of divalent Mn or Ni, the gap in r²SCAN with a U was mostly too narrow, by up to 1.8 eV.", "r²SCAN+U can choose the wrong magnetic order, or give one to a crystal that really has none."], "caution": "Some of these results are doubtful; see the notes after them.", "values": {"electron_mass_mₑ": 0.8, "electron_masses_by_direction_mₑ": {"along b": 0.63, "along a": 0.9, "along c": 0.96}, "electron_density_of_states_mass_mₑ": 0.9, "effective_density_of_conduction_states_at_300_K_per_cm3": 2.1e+19, "distance_to_the_next_conduction_band_of_its_spin_eV": 0.08, "hole_mass_mₑ": 3.6, "hole_masses_by_direction_mₑ": {"along a": 1.7, "along c": 4.1, "along b": "over 50"}, "hole_density_of_states_mass_mₑ": 5.7, "effective_density_of_valence_states_at_300_K_per_cm3": 3.5e+20, "distance_to_the_next_valence_band_of_its_spin_eV": 0.24}, "structure": {"cell": {"a": 3.324, "b": 4.726, "c": 6.64}, "sites": [["Ca", "1a", 0, 0, 0], ["Ca", "2t", 0.5, 0.5, 0.2563], ["Mn", "1c", 0, 0, 0.5], ["O", "1e", 0, 0.5, 0], ["O", "1g", 0, 0.5, 0.5], ["O", "2s", 0.5, 0, 0.2617]], "relaxed_in": "r²SCAN+U (U = 1.7 eV on Mn)", "starting_structure": "a calculated one from the Open Quantum Materials Database"}, "ground_state": {"method": "r²SCAN+U", "program": "dft", "energy_above_hull_meV_per_atom": 21, "magnetic_order": "antiferromagnetic"}, "notes_on_the_results": {"notes": ["Holes: 1.74 mₑ along a, 4.08 along c and 230 along b, with a harmonic mean of 3.64. Their density-of-states mass, with all bands and valleys, is 5.74 mₑ. At the edge's own wavevector, the next band of its spin lies 0.52 eV lower. Among the states within 0.1 eV of the edge, that vertical distance falls to about 0.24 eV.", "The magnetic cell is twice as large as the crystal's primitive cell. That folds the bands, so the next band can be the same one, brought from another wavevector."], "on_the_method": {"known_error": "We have no test on magnets or on bands as narrow as its holes', whose masses depend strongly on the functional and the U, and whose real carriers often hop as small polarons."}}, "run_times": {"this_property": ["r²SCAN+U single point with band energies, 5 runs (16 atoms, 192 k-points, spin-polarised): from 19 s (bands at 48 k-points) to 64 s (bands at 248 k-points) on 16 vCPUs (AMD EPYC), summing to 3.8 min.", "BoltzTraP2, band interpolation and Boltzmann transport (16 atoms, 8 bands, 532 irreducible k-points): 6 s on 4 vCPUs (AMD EPYC).", "Together these used 61 vCPU-minutes."]}}